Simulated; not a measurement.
{"formula": "In2IrO6", "space_group": "P4_2/mnm", "property": "dielectric response", "method": {"name": "PBEsol+U (U = 2.5 eV on Ir) perturbation theory, at 0 K, in its magnetic order and averaged over that order's domains", "program": "dft", "known_error": "In our tests of PBEsol on magnetic insulators, nearly all with a U, the electronic permittivity was typically 17% above the measured one (17 crystals, whose mean errors ran from 5 to 40%), and the static one typically 15% off, mostly too high, and at worst by about 43% (19, many measured at room temperature), but no tested crystal had a moment on a 4d or 5d metal."}, "notes": ["The indices and the reflectance, at normal incidence, hold well below the gap and above the vibrations, and the polarisability is by Clausius and Mossotti's relation. A single permittivity is a mean over directions, and the single index and the reflectance follow from the mean electronic permittivity. The principal indices are listed lowest first, and the birefringence is their spread.", "Tensors have x along a and y in the plane of a and b, and a Born tensor is that of the atom at its site's listed position, with a row for each direction of the field. An element's sites are numbered in the structure's order.", "The listed frequencies are harmonic, at Γ and transverse, with each degenerate set given once. Stability away from Γ wasn't calculated.", "The values leave out spin–orbit coupling.", "The remaining notes are on the crystal's structure and ground state.", "The magnetic orders were compared without spin–orbit coupling, which is strong on Ir, and can change which is lowest.", "r²SCAN can choose the wrong magnetic order, or give one to a crystal that really has none."], "caution": "Some of these results are doubtful; see the notes after them.", "structure": {"cell": {"a": 4.741, "c": 9.828}, "sites": [["In", "4e", 0, 0, 0.3317], ["Ir", "2a", 0, 0, 0], ["O", "4f", 0.2787, 0.2787, 0], ["O", "8j", 0.3131, 0.3131, 0.3476]], "relaxed_in": "r²SCAN", "starting_structure": "a calculated one from the Alexandria database"}, "values": {"static_permittivity": 28.6, "electronic_permittivity": 12.3, "ionic_permittivity": 16.3, "refractive_index": 3.5, "principal_refractive_indices": [3.493, 3.493, 3.529], "birefringence": 0.036, "reflectance_below_the_gap": 0.309, "electronic_polarisability_Å3_per_formula_unit": 20.8, "static_permittivity_tensor": [[32.7, 0, 0], [0, 32.7, 0], [0, 0, 20.3]], "electronic_permittivity_tensor": [[12.2, 0, 0], [0, 12.2, 0], [0, 0, 12.5]], "born_charges_e": [{"site": "In", "mean": 4.1, "tensor": [[3.99, 0.06, 0], [0.06, 3.99, 0], [0, 0, 4.31]]}, {"site": "Ir", "mean": 6.19, "tensor": [[6.42, 1.09, 0], [1.09, 6.42, 0], [0, 0, 5.73]]}, {"site": "O1", "mean": -2.64, "tensor": [[-3.22, -1.51, 0], [-1.51, -3.22, 0], [0, 0, -1.48]]}, {"site": "O2", "mean": -2.28, "tensor": [[-1.99, -0.54, -0.86], [-0.54, -1.99, -0.86], [-0.84, -0.84, -2.85]]}], "infrared_active_frequencies_cm-1": [95, 123, 220, 232, 288, 300, 453, 472, 510, 588, 634, 660], "permittivity_that_each_adds": [0.11, 9.18, 0.41, 0.86, 1.81, 0.38, 0.99, 0.0, 0.64, 1.21, 0.56, 0.11], "other_optical_frequencies_cm-1": [69, 74, 123, 134, 164, 193, 196, 203, 237, 251, 291, 356, 369, 409, 449, 479, 533, 534, 556, 586, 597, 602, 670, 740, 747], "highest_polar_longitudinal_frequency_cm-1": 681}, "ground_state": {"method": "r²SCAN", "program": "dft", "energy_above_hull_meV_per_atom": 62, "magnetic_order": "antiferromagnetic"}, "notes_on_the_results": {"notes": ["In r²SCAN the gap is under 0.3 eV, so the crystal was relaxed again in PBEsol+U, with a U of 2.5 eV on Ir. These results are for that crystal, and the structure that is given is the one from which it began. The new cell is the same size, and its gap on the k-mesh is 0.18 eV.", "The least direct gap is only 0.30 eV in PBEsol+U, whose gaps are usually too narrow, so the electronic permittivity and the figures that follow from it may be too large. In our tests r²SCAN's ε∞ was 7% above measurement in GaAs, but 29% in Cu₂O, whose band edge has d states.", "Of the 16.3 that the ions add to the mean permittivity, 9.18 comes from the vibration at 123 cm⁻¹ (kinetic energy 56% In, 30% O and 14% Ir) and 1.81 from that at 288 cm⁻¹ (75% O and 24% Ir). The lowest vibration that adds 0.1 or more is at 95 cm⁻¹ (57% Ir, 28% In and 16% O), and adds 0.11. The polar vibrations' mean frequency, weighted by what each adds and taken over inverse squares, is 154 cm⁻¹.", "The lowest optical vibration's kinetic energy is 92% In, and the highest one's 100% O.", "With so narrow a gap the electronic permittivity can be far off.", "The structure's symmetry forbids piezoelectricity.", "A separate calculation in HSE06, on the structure that is given, gave a mean electronic permittivity of 6.51. HSE06 was usually the nearer to measurement in our tests on magnets, so this record's electronic permittivity and indices may be too high by more than its known error says. But with so narrow a gap HSE06's can be far off too.", "The remaining notes are on the crystal's structure and ground state.", "The ground state's band edges weren't searched for again with spin–orbit coupling, so its gap with that may be too wide.", "Without a U, the gap in r²SCAN of a compound with moments on an open d shell can be several times too narrow."]}, "run_times": {"this_property": ["PBEsol+U single point, 6 runs (36 atoms, 24 k-points, spin-polarised): 26 to 44 s each on 4 vCPUs (AMD EPYC), summing to 3.3 min.", "PBEsol+U single point, 2 runs (36 atoms, spin-polarised): 17 s (96 k-points) and 24 s (128 k-points) on 16 vCPUs (AMD EPYC).", "PBEsol+U search for the lowest filling of the orbitals (36 atoms, 8 k-points, spin-polarised, light settings): 2.0 min on 4 vCPUs (AMD EPYC).", "PBEsol+U relaxation (36 atoms, 36 k-points, spin-polarised, 5 steps): 20 s on 16 vCPUs (AMD EPYC).", "PBEsol+U single point with band energies, 2 runs (36 atoms, 96 k-points, spin-polarised): 27 s (bands at 26 k-points) and 54 s (bands at 82 k-points) on 16 vCPUs (AMD EPYC).", "PBEsol+U DFPT Γ-point phonons, permittivity and Born charges with their ground state (36 atoms, 96 k-points, 384-point k-mesh for the field's response in a reduced basis, spin-polarised): 2.2 h on 32 vCPUs (AMD EPYC).", "Together these used 71 vCPU-hours."]}}